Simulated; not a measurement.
{"material": "amorphous Zr₈₃Si₁₇ oxide", "nominal_atomic_percent": {"O": 66.67, "Si": 5.67, "Zr": 27.67}, "how_its_cells_were_made": "The learned potential PET-MAD-S 1.6 cooled 6 melts of about 101 atoms (starting temperature 3400 to 4200 K) at 76 to 91 K/ps, with its pressure corrected to DFT's, to 45% of their starting temperature, and then to 300 K in a few ps. VASP, in r²SCAN+rVV10 without spin, then relaxed each glass's atoms and volume at 0 K. Springs kept the hot anions from pairing. So fast a quench leaves more disorder than a real glass has, and the composition may really crystallise or unmix.", "cell": "Number 5 of 6. One cell's values scatter about the glass's.", "atoms_in_the_cell": {"O": 68, "Si": 6, "Zr": 28}, "structure": {"method": "A learned potential's quench, last relaxed in r²SCAN+rVV10 by our DFT code.", "cubic_cell_side_angstrom": 10.782, "positions_angstrom": {"O": [[1.52, 0.17, 3.56], [0.21, 0.57, 8.19], [8.99, 8.05, 5.2], [1.03, 9.51, 9.65], [2.06, 5.13, 2.74], [5.08, 5.57, 2.87], [8.19, 4.14, 0.44], [8.78, 2.19, 2.18], [8.34, 3.63, 6.12], [10.02, 5.7, 6.48], [5.91, 1.45, 0.06], [4.74, 2.85, 2.03], [4.1, 6.42, 6.28], [0.42, 5.41, 9.03], [7.13, 8.75, 1.55], [7.06, 9.82, 4.32], [5.51, 9.65, 10.03], [0.56, 7.79, 7.62], [10.32, 1.6, 5.84], [3.38, 0.62, 0.25], [2.85, 4.61, 0.24], [2.3, 9.31, 1.74], [5.25, 8.71, 6.82], [5.11, 2.13, 6.17], [1.13, 8.33, 3.94], [8.04, 9.81, 6.93], [9.52, 9.93, 3.38], [9.46, 6.19, 10.61], [8.5, 4.82, 8.46], [6.47, 6.74, 0.13], [5.01, 5.79, 8.83], [6.84, 3.4, 3.49], [2.55, 3.38, 6.55], [7.41, 7.49, 8.46], [4.48, 0.23, 4.37], [7.82, 1.37, 5.24], [10.64, 0.01, 1.03], [0.1, 9.68, 6.02], [3.04, 2.82, 4.05], [10.76, 3.23, 7.92], [6.25, 3.78, 7.91], [2.74, 5.3, 8.2], [4.94, 9.38, 2.65], [8.72, 1.62, 8.08], [5.68, 3.91, 0.02], [2.75, 8.74, 6.03], [6.29, 1.04, 2.79], [1.58, 5.95, 5.44], [3.23, 7.97, 8.47], [1.95, 2.64, 1.39], [7.8, 10.68, 9.96], [8.95, 4.82, 3.74], [9.88, 7.5, 2.25], [6.5, 7.43, 4.33], [3.19, 10.54, 8.57], [4.98, 4.44, 5.11], [3.65, 7.47, 3.57], [9.38, 8.81, 10.19], [7.37, 5.95, 6.23], [1.61, 7.19, 10.71], [3.79, 2.8, 8.89], [0.14, 4.32, 1.1], [2.24, 0.67, 6.37], [4.1, 7.71, 0.45], [10.16, 2.12, 10.44], [0.1, 2.64, 3.59], [7.47, 6.34, 2.41], [5.87, 0.86, 8.28]], "Si": [[10.21, 1.8, 7.46], [3.86, 7.91, 6.93], [6.23, 0.3, 9.76], [1.78, 4.29, 1.44], [8.58, 5.07, 6.84], [5.81, 10.47, 3.5]], "Zr": [[1.58, 1.73, 4.76], [6.79, 2.74, 1.44], [8.91, 2.84, 4.18], [10.75, 1.93, 1.62], [4.41, 4.48, 7.26], [8.11, 8.29, 3.23], [7.02, 2.11, 7.02], [3.14, 9.55, 10.52], [3.35, 5.64, 4.23], [1.18, 4.8, 7.14], [0.19, 7.58, 5.62], [6.74, 5.39, 4.19], [6.71, 5.15, 9.66], [3.77, 1.36, 7.54], [9.92, 0.01, 9.9], [9.23, 5.61, 1.77], [0.34, 9.17, 2.32], [9.91, 4.14, 9.83], [5.39, 7.38, 1.99], [7.1, 8.09, 6.52], [9.07, 10.39, 5.38], [0.05, 7.42, 9.59], [1.55, 9.75, 7.56], [3.04, 9.4, 3.73], [3.9, 2.56, 0.21], [4.95, 2.4, 4.03], [7.31, 8.46, 10.22], [3.28, 6.33, 9.9]]}}, "density": {"method": "The volume that VASP's r²SCAN+rVV10 gave after the learned potential's quench.", "known_error": "It was 4% from the measured density (root mean square) in 45 oxide glasses and dense films.", "g_per_cm3": 5.05}, "thermal_conductivity": {"method": "Calculated by the harmonic theory of Allen and Feldman, in r²SCAN+rVV10 without spin, by our plane-wave PAW DFT code. That relaxed the cell's atoms again at its volume, to 0.003 eV/Å, and found its force constants by perturbation theory, at 500 eV and Γ. They were interpolated to 4×4×4 wavevectors, with the long-ranged forces of the Born charges. A mode's diffusivity sums its couplings to the others by the heat flux, and we gave that sum's delta function a Gaussian's standard deviation of 1.2 meV, which is four spacings of the lower half of the modes. The modes have Bose–Einstein statistics, and the structure is frozen at every temperature. Anharmonicity, the long free paths of sound waves, any electrons' heat and a film's interfaces are left out.", "known_error": "It usually reads low, and it failed its check on films. For about 55 bulk oxide glasses at room temperature, it gave a median 0.8 of the measured value, and 0.65 to 1.1 for eight in ten. About a quarter of those were measured as diffusivities, which we multiplied by our own heat capacities. For 19 oxide and nitride films the median was 0.8 too, but that range was 0.5 to 1.6, and it predicted the changes between one laboratory's films no better than assuming none. In–Zn and In–Ga–Zn oxides read 0.45 to 0.75, and no oxide of Hf or Zr could be checked. Other temperatures are nearly unchecked, and the cold values can be much lower still, as Si₃N₄'s was at 100 K.", "at_300_k_w_per_m_k": 0.966, "along_x_y_and_z_at_300_k_w_per_m_k": [0.964, 0.995, 0.94], "by_temperature_w_per_m_k": {"100 K": 0.472, "150 K": 0.669, "200 K": 0.806, "250 K": 0.9, "300 K": 0.966, "400 K": 1.05, "500 K": 1.09, "600 K": 1.12}}, "dielectric_response": {"method": "Perturbation theory in r²SCAN+rVV10 by our DFT code, on a shifted 2×2×2 mesh, with the ions' part from the harmonic modes at Γ. One soft mode can dominate that part in a cell.", "known_error": "These weren't themselves checked against measurements. In 356 oxide cells both constants were a median 2% above those of a method in VASP, whose static constant erred by about 25% against measured oxides. That one was 1.6 to 1.8 times too high for five of nine films with much La or Zr, and only 0.4 to 0.6 of the four highest measured constants, those of Nb₂O₅, SrTa₂O₆, LaLuO₃ and a bismuth borate.", "electronic_dielectric_constant": 4.36, "static_dielectric_constant": 19.9, "mean_born_charges_e": {"O": -2.44, "Si": 3.6, "Zr": 5.14}}, "run_times": ["r²SCAN+rVV10 relaxation, perturbation theory with a field and Allen–Feldman sums in our DFT code (102 atoms): 453 s on 16 vCPUs (AMD EPYC)."]}